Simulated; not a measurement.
{"formula": "K3CaCr2O8H", "space_group": "C2/m", "property": "magnetic ground state among collinear orders", "method": {"name": "r²SCAN+U (U = 1 eV on Cr)", "program": "dft", "known_error": "On oxides and halides with a U in our tests, it told rightly whether a magnet has a net moment or is an antiferromagnet in 158 of 184, missed measured ordered moments by 0.3 μB on average, and gave an order to 10 of 11 that really have none. Its competing phases and elements may have used any of our builds. Put on one zero, their energies agreed within 0.13 meV per atom in nine of ten, but about one magnetic run in fifty ended in another state."}, "notes": ["The moments are spins alone, and a site's is that within a sphere whose radius is about 0.4 of its atom's shortest bond."], "caution": "Some of these results are doubtful; see the notes after them.", "structure": {"cell": {"a": 10.183, "b": 5.913, "c": 7.576, "beta": 92.6}, "sites": [["K", "2a", 0, 0, 0], ["K", "4i", 0.3353, 0, 0.3218], ["Ca", "2c", 0, 0, 0.5], ["Cr", "4i", 0.3319, 0, 0.7594], ["O", "4i", 0.1675, 0, 0.7209], ["O", "4i", 0.3818, 0, 0.9807], ["O", "8j", 0.1057, 0.265, 0.3319], ["H", "2b", 0, 0.5, 0]], "relaxed_in": "r²SCAN+U (U = 1 eV on Cr)", "starting_structure": "a calculated one from the Open Quantum Materials Database"}, "values": {"magnetic_order": "antiferromagnetic", "kind_of_order_is_decided_in_this_method": true, "net_moment_μB_per_formula_unit": 0.0, "site_moments_μB": {"Cr": [0.77, -0.77]}, "list_of_orders": [{"order": "the ground state's order (spins opposed in all of the Cr–Cr pairs at 4.89 Å, half at 5.04 Å and all at 5.33 Å)", "energy_meV_per_magnetic_atom": -5.0}, {"order": "spins opposed in all of the Cr–Cr pairs at 4.89 Å, all at 5.04 Å and all at 5.33 Å", "energy_meV_per_magnetic_atom": -4.7}, {"order": "spins opposed in all of the Cr–Cr pairs at 4.89 Å, half at 5.04 Å and none at 5.33 Å", "energy_meV_per_magnetic_atom": -4.3}, {"order": "spins opposed in all of the Cr–Cr pairs at 4.89 Å, none at 5.04 Å and all at 5.33 Å", "energy_meV_per_magnetic_atom": -4.2}, {"order": "parallel spins", "energy_meV_per_magnetic_atom": 0}]}, "ground_state": {"method": "r²SCAN+U", "program": "dft", "energy_above_hull_meV_per_atom": 67}, "notes_on_the_results": {"notes": ["By their coarse meshes of k-points, the list's energies can be several meV off.", "Spins are opposed in all of the Cr–Cr pairs at 4.89 Å and in half at 5.04 Å. The spins form (110) layers 1.7 to 3.4 Å apart, two up and two down.", "This is the lowest state found from 18 collinear starts. The list's distances and energies, per Cr, are from rougher runs with fewer k-points, on the structure relaxed from parallel spins. With the full k-points, and relaxed only where that promised a gain, this state lies 5.0 meV per Cr below parallel spins. Relaxing this order promised next to no gain, so its structure is the one to which the parallel start relaxed. The list leaves out further states, from −4.0 up.", "The electrons with a U may settle in several states, and this is the lowest that a search found in this cell.", "In our tests on oxides of tetravalent or pentavalent Cr, so narrow a gap in r²SCAN with a U was typically a quarter of HSE06's. So it may be several times too narrow, though the only one that we could set against measurement was too wide."]}}